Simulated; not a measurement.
{"formula": "TiPt4Zn2Ga", "space_group": "P4/mmm", "property": "orbital make-up of the electronic states", "method": {"name": "r²SCAN, with Löwdin's projections of the states", "program": "our DFT code", "known_error": "In our tests on 61 crystals, our DFT code and VASP agreed within 0.05 eV on a centre and 1 point on a share nine times in ten, but another choice of orbitals often changes a share by 10 to 60% of itself, and typically moves a centre by 0.1 eV, or by 0.3 for an early metal's d and 0.7 for a metal's p."}, "notes": ["Our DFT code projects the states on free atoms' orbitals, made orthogonal by Löwdin's method, and our own script averages over energy, so counts and shares are approximate.", "A shell's centre is the mean energy of the middle 80% of its filled states, over all its element's atoms, and its marks are the means around their 10% and 90% points. Its count includes its share of the bonds, so a formally empty shell has one too.", "In our tests against measurement (in arXiv:1505.05245 and arXiv:2007.11150), r²SCAN put the d states of Zn and Cd 1.6 to 3.2 eV too high.", "Energies are from the Fermi level, and states are counted down to −12 eV, or −17 for Ti 3d, Zn 3d, Ga 4s and Ga 4p. A shell may have gaps between its marks, so its centre is a mean and needn't be a level. Weight in a distant band can pull a mark far out, and the centre too.", "Densities of states are of both spins, and are converged to about 5%, except beside narrow peaks and in dips. Those at the Fermi level are averaged over about 0.1 eV, so beside a steep edge they take in its tail.", "The rest of the states lies in shells that aren't named, such as most elements' outer s, or in no orbital, as between the atoms. Most metals' empty p shells aren't projected on, so their neighbours' counts and shares take in part of that weight.", "These states are calculated without spin–orbit coupling, which would split Pt 5d."], "values": {"filled_shells": {"Ti 3d": {"electrons_per_atom": 2.8, "centre_eV": -2.95, "lower_mark_eV": -6.0, "upper_mark_eV": -0.4}, "Pt 5d": {"electrons_per_atom": 9.1, "centre_eV": -3.92, "lower_mark_eV": -6.2, "upper_mark_eV": -2.0}, "Zn 3d": {"electrons_per_atom": 10.0, "centre_eV": -7.74, "lower_mark_eV": -8.1, "upper_mark_eV": -6.6}, "Ga 4s": {"electrons_per_atom": 1.2, "centre_eV": -7.99, "lower_mark_eV": -10.3, "upper_mark_eV": -2.5}, "Ga 4p": {"electrons_per_atom": 2.6, "centre_eV": -4.92, "lower_mark_eV": -8.2, "upper_mark_eV": -1.1}}, "states_at_the_fermi_level_per_eV_per_atom": 0.32, "mean_states_per_eV_per_atom_in_ranges_from_the_fermi_level": {"−1.5 to 0 eV": 0.37, "−0.3 to 0 eV": 0.31, "0 to 0.3 eV": 0.37, "0 to 1.5 eV": 0.64}, "shares_at_the_fermi_level_percent": {"Ti 3d": 36, "Pt 5d": 29, "Ga 4p": 8, "Ga 4s": 2, "the rest": 25}, "states_at_the_fermi_level_per_eV_per_atom_of_its_element": {"Ti 3d": 0.91, "Pt 5d": 0.18, "Zn 3d": 0.006, "Ga 4s": 0.051, "Ga 4p": 0.21}}, "structure": {"cell": {"a": 4.561, "c": 5.649}, "sites": [["Ti", "1a", 0, 0, 0], ["Pt", "4i", 0, 0.5, 0.2535], ["Zn", "1b", 0, 0, 0.5], ["Zn", "1c", 0.5, 0.5, 0], ["Ga", "1d", 0.5, 0.5, 0.5]], "relaxed_in": "r²SCAN", "starting_structure": "a calculated one from the Open Quantum Materials Database"}, "ground_state": {"method": "r²SCAN", "program": "our DFT code", "energy_above_hull_meV_per_atom": 61, "magnetic_order": "none"}, "notes_on_the_results": {"notes": ["Within 1.5 eV of the Fermi level the density of states, per eV and atom and averaged over about 0.1 eV, is highest (1.33) at +1.40 eV. Within 1.5 eV of the Fermi level it is lowest (0.29) at the lower end of that range."]}, "run_times": {"this_property": ["Our DFT code, r²SCAN single point with density of states (8 atoms, 448 k-points, 2,700-point k-mesh for the density of states): 17 s on 16 vCPUs (AMD EPYC)."]}}